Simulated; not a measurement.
{"formula": "C8H13Br2NO4", "space_group": "P2_1", "property": "band gap", "method": {"name": "HSE06, without phonons or spin–orbit coupling, but for the values that name the coupling", "program": "dft", "known_error": "In our tests on crystals of molecules or rare-gas atoms, HSE06's gap was 2 to 4.6 eV narrower than our G₀W₀'s and 3.8 narrower than one measured band gap, though 0.3 above one edge of absorption."}, "notes": ["Coordinates of k are in the reciprocal axes of the conventional cell."], "values": {"band_gap_eV": 4.58, "gap_type": "direct", "valence_top_at": "zone-boundary point k = (0.5, 0, 0)", "conduction_bottom_at": "zone-boundary point k = (0.5, 0, 0)", "least_direct_gap_eV": 4.58, "band_gap_with_spin_orbit_eV": 4.53}, "structure": {"cell": {"a": 6.125, "b": 9.231, "c": 9.805, "beta": 90.57}, "sites": [["C", "2a", 0.1283, 0.0072, 0.1944], ["C", "2a", 0.1465, 0.8585, 0.1304], ["C", "2a", 0.2084, 0.5, 0.3919], ["C", "2a", 0.2351, 0.6521, 0.4473], ["C", "2a", 0.2462, 0.7454, 0.2258], ["C", "2a", 0.2532, 0.8599, 0.9923], ["C", "2a", 0.305, 0.4955, 0.2495], ["C", "2a", 0.3072, 0.3865, 0.4859], ["H", "2a", 0.0524, 1.0047, 0.2939], ["H", "2a", 0.0475, 0.0826, 0.1253], ["H", "2a", 0.1516, 0.6673, 0.5435], ["H", "2a", 0.1726, 0.9387, 0.9262], ["H", "2a", 0.2366, 0.3919, 0.5876], ["H", "2a", 0.2462, 0.7535, 0.945], ["H", "2a", 0.2689, 0.394, 0.1977], ["H", "2a", 0.2796, 0.2786, 0.4444], ["H", "2a", 0.4106, 0.6694, 0.4637], ["H", "2a", 0.4245, 0.8912, 1.0042], ["H", "2a", 0.4231, 0.7673, 0.2368], ["H", "2a", 0.4824, 0.4069, 0.4942], ["H", "2a", 0.4829, 0.5074, 0.2608], ["O", "2a", 0.089, 0.8618, 0.6913], ["O", "2a", 0.1485, 0.7564, 0.3545], ["O", "2a", 0.1655, 0.0361, 0.5532], ["O", "2a", 0.2159, 0.6081, 0.1671], ["N", "2a", 0.037, 0.9645, 0.6195], ["Br", "2a", 0.1668, 0.3019, 0.8993], ["Br", "2a", 0.4204, 0.0919, 0.2272]], "relaxed_in": "r²SCAN+rVV10", "starting_structure": "a measured one from the Crystallography Open Database"}, "ground_state": {"method": "r²SCAN+rVV10", "program": "dft", "energy_above_hull_meV_per_atom": 364, "band_gap_eV": 3.4, "magnetic_order": "none"}, "notes_on_the_results": {"notes": ["The conduction bands are as low at the zone-boundary point k = (0.5, 0, −0.5), to within 0.01 eV.", "The gap with spin–orbit coupling is HSE06's, less the 0.05 eV that the coupling takes from the gap in r²SCAN on this structure.", "The remaining notes are on the crystal's structure and ground state.", "Its volume ends 7% smaller than in the measured structure from which it began. The calculation leaves out thermal and zero-point expansion."]}, "run_times": {"this_property": ["HSE06 single point with band energies (56 atoms, 12 k-points, bands at 6 k-points): 60 s on 16 vCPUs (Intel Xeon).", "r²SCAN single point, 2 runs (56 atoms): 7 s (16 k-points) and 24 s (72 k-points) on 16 vCPUs (AMD EPYC).", "r²SCAN single point with band energies, 3 runs (56 atoms, 16 k-points): from 19 s (bands at 19 k-points) to 32 s (bands at 69 k-points) on 16 vCPUs (AMD EPYC), summing to 77 s.", "r²SCAN+SOC single point with band energies (56 atoms, 16 k-points, with a search for the band edges over many further k-points): 2.0 min on 16 vCPUs (AMD EPYC).", "Together these used 78 vCPU-minutes.", "Of these, the runs added for a study of the band edges with spin–orbit coupling (methods run: r²SCAN, r²SCAN+SOC) used 62 vCPU-minutes.", "A calculation may also rest on runs that weren't added for it."]}}